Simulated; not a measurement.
{"formula": "LaB2O4F", "space_group": "Pbca", "property": "large polarons", "method": {"name": "r²SCAN, by Fröhlich's model and Feynman's solution of it, from the band masses, the Born charges and the vibrations at Γ", "program": "dft", "known_error": "In our tests on six simple semiconductors and halides, the electrons' coupling lay within 20% of the value that follows from measurements in five (listed by Devreese, arXiv:cond-mat/0004497) and was half of it in CuCl (whose measured phonon we took from memory), and holes, edges of d or f bands and compounds of Pb, Bi or Po weren't tested."}, "notes": ["Masses are in electron masses, at the polar phonons' energy from each band edge, and α is the Fröhlich coupling. The model leaves out short-range forces, which can trap a carrier whatever its α.", "Here k is in the reciprocal vectors of the cell that is given.", "The remaining notes are on the crystal's structure and ground state.", "The gap in r²SCAN is typically 20 to 30% too narrow, by our tests."], "structure": {"cell": {"a": 7.324, "b": 8.245, "c": 12.676}, "sites": [["La", "8c", 0.2479, 0.1134, 0.0234], ["B", "8c", 0.1543, 0.66, 0.3274], ["B", "8c", 0.2392, 0.5899, 0.7286], ["O", "8c", 0.0732, 0.6032, 0.4139], ["O", "8c", 0.1907, 0.6729, 0.8202], ["O", "8c", 0.2063, 0.5702, 0.2407], ["O", "8c", 0.2281, 0.6435, 0.6305], ["F", "8c", 0.0689, 0.1342, 0.4505]], "relaxed_in": "r²SCAN", "starting_structure": "a calculated one from the Materials Project"}, "values": {"electron_frohlich_coupling": 17.1, "electron_polaron_binding_meV": null, "electron_polaron_mass_m_e": null, "hole_frohlich_coupling": 7.25, "hole_polaron_binding_meV": null, "hole_polaron_mass_m_e": null, "mean_longitudinal_polar_phonon_meV": 56}, "ground_state": {"method": "r²SCAN", "program": "dft", "energy_above_hull_meV_per_atom": 17, "magnetic_order": "none"}, "notes_on_the_results": {"notes": ["ε∞ is 2.95 and ε₀ is 10.0, and 1/ε∞ − 1/ε₀, as a mean over directions, is 0.239. The longitudinal polar modes that screen most lie between 24 and 186 meV. One mean stands for them only roughly.", "Electrons, at the zone-boundary point k = (0.5, 0, 0): the conductivity mass is 41, and α uses ⟨√m⟩² = 18, over 2 bands. Summed over the polar modes, α is 17.11, and with a mean phonon of 56 meV the length √(ħ/2mω) is 1.9 Å. The polaron is bound by 1890 meV, and its mass is 66000. With the band's anisotropy, the coupling adds to the polaron's mass, to first order, as α = 18.84 would in a round band. The bands' mixing, which is left out, would make the polaron heavier. By direction and band, the masses run from about 11 to 57 or more, so one mass stands for them only roughly. The polaron's binding and mass count as no value, since so strongly coupled a carrier may well trap itself and hop, which a large polaron's model doesn't describe. Many carriers would lie further from the edge than the band was followed, so the conductivity mass and the polaron's mass are rough. At Γ the conduction bands are within 0.02 eV of this edge, so these carriers' values are rough.", "Holes, at Γ: the conductivity mass is 3.8, and α uses ⟨√m⟩² = 3.2, over 2 bands. Summed over the polar modes, α is 7.25, and with a mean phonon of 55 meV the length √(ħ/2mω) is 4.6 Å. The polaron is bound by 471 meV, and its mass is 95. With the band's anisotropy, the coupling adds to the polaron's mass, to first order, as α = 8.63 would in a round band. The bands' mixing, which is left out, would make the polaron heavier. By direction and band, the masses run from about 1.6 to 13 or more, so one mass stands for them only roughly. The polaron's binding and mass count as no value, since so strongly coupled a carrier may well trap itself and hop, which a large polaron's model doesn't describe. The conductivity mass and the polaron's mass are unsure, since they depend on how the band is interpolated and averaged between the calculated directions.", "Each band within 0.12 eV of an edge is calculated out to 0.4 Å⁻¹ from it, and interpolated smoothly between the calculated directions. The conductivity mass is from the carriers' mean squared speed in those bands, by Boltzmann's weights. Their kT is set to two fifths of the phonons' energy, so that a parabolic band's current would be carried at that energy.", "For the coupling and the range of masses, a band is taken as a parabola in each direction, which understates α and the polaron's mass where it flattens further out. Where it doesn't reach the phonons' energy, the parabola is fitted where it comes nearest to that, and is rough. In the coupling, a split-off band counts by its Boltzmann factor at 300 K, or is left out if it's over 0.04 eV away and flat in some direction. A polaron's mass is the conductivity mass times the factor that Feynman's whole solution gives for the ellipsoid that best fits its band."]}, "run_times": {"this_property": ["r²SCAN DFPT Γ-point phonons, permittivity and Born charges with their ground state (64 atoms, 18 k-points, further k-points of its own for the field's response): 4.5 min on 16 vCPUs (AMD EPYC).", "r²SCAN single point with band energies, 2 runs (64 atoms, 18 k-points, bands at 56 k-points): 43 to 45 s each on 16 vCPUs (AMD EPYC).", "Together these used 95 vCPU-minutes."]}}